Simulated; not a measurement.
{"formula": "NiNb2O6", "space_group": "Pbcn", "property": "an insulator's band gap by Slater's half-occupation idea, a semilocal stand-in for GW", "method": {"name": "the DFT-1/2 method, starting from the crystal as relaxed in r²SCAN+U (U = 2.4 eV on Ni)", "program": "VASP 6.6.1; Quantum ESPRESSO 7.5 for the free atoms' tabulated potentials", "run_in": "PBEsol-1/2", "in_general": "Ferreira, Marques and Teles's method (2008) adds to PBEsol the change in an atom's potential on losing half an electron, cut off to give the widest gap. It is self-consistent, without spin–orbit coupling. Against Tran and Blaha's measured gaps (2017), ours average 0.3 eV too wide for 32 semiconductors (at worst 1.0), and too narrow for five wide-gap oxides (0.5), seven wide-gap halides (1.0), and copper(I) oxide and halides (0.9). Quantum ESPRESSO's atomic code gives that change in the potential, and VASP the levels. Our own scripts trim the change, add it to the PAW data, choose the shells and radii, and find the band edges.", "caveats": ["The method is poor for magnets. In our tests the gaps of Fe₂O₃, MnO and NiO lay 0.6, 1.6 and 3.3 eV under the measured ones, Cr₂O₃'s wasn't widened, and CoO's and EuO's stayed closed. Both spins have the same correction here, but Doumont, Tran and Blaha (2019) did little better on the first five with one that depends on the spin. It can also err the other way: ferromagnetic GdN got a least direct gap of 1.9 eV, for a measured optical gap of 0.9 (Trodahl et al., 2007).", "Its base functional and its rule for d shells were kept here partly because the alternatives overshot measured gaps further, and this crystal may have been among those compared."]}, "notes": ["The method is poor for magnets. In our tests the gaps of Fe₂O₃, MnO and NiO lay 0.6, 1.6 and 3.3 eV under the measured ones, Cr₂O₃'s wasn't widened, and CoO's and EuO's stayed closed. Both spins have the same correction here, but Doumont, Tran and Blaha (2019) did little better on the first five with one that depends on the spin. It can also err the other way: ferromagnetic GdN got a least direct gap of 1.9 eV, for a measured optical gap of 0.9 (Trodahl et al., 2007)."], "caution": "Some of these results are doubtful; see the notes after them.", "values": {"band_gap_in_PBEsol-1/2_in_eV": 1.35, "excess_of_the_least_direct_gap_over_the_band_gap_in_PBEsol-1/2_in_eV": 0}, "structure": {"cell": {"a": 14.085, "b": 5.701, "c": 5.021}, "sites": [["Ni", "4c", 0, 0.1546, 0.25], ["Nb", "8d", 0.1589, 0.3173, 0.7456], ["O", "8d", 0.0787, 0.1155, 0.9109], ["O", "8d", 0.0945, 0.3929, 0.4214], ["O", "8d", 0.2442, 0.3763, 0.0751]], "relaxed_in": "r²SCAN+U (U = 2.4 eV on Ni)", "starting_structure": "a measured one from the Crystallography Open Database"}, "notes_on_the_results": {"notes": ["Band gap in PBEsol-1/2, by VASP, on the structure and in the magnetic order that r²SCAN+U gave: 1.35 eV, direct, at a point near k = (0, 0.2, 0). Both edges belong to the minority spin. Here k is in the reciprocal axes of the conventional cell.", "In plain PBEsol, the valence top's projection on the atoms' orbitals is 86% Ni d and 10% O p. O 2p held at least a quarter of the top at a later stage, once another shell had been corrected. Half an electron was taken from each of Ni 3d and O 2p.", "The radii were scanned on a coarser k-mesh, where plain PBEsol gives a gap of 1.11 eV. Each shell was scanned with the other kept shells corrected. With Ni 3d's potential cut off at 1.58, 1.85 and 2.16 Å, the gap is 1.35, 1.37 and 1.36 eV, against 1.09 without it, so 1.89 Å was taken, at the peak of a curve through those. With O 2p's potential cut off at 1.00, 1.17 and 1.37 Å, the gap is 1.34, 1.37 and 1.33 eV, against 0.77 without it, so 1.17 Å was taken.", "With the correction, the projection is 86% Ni d and 12% O p at the valence top, and 76% Ni d, 11% Nb d and 10% O p at the conduction bottom. Both edges have much Ni d in them. The correction lowers all of a shell's orbitals alike, so the method is unreliable for such a gap.", "Band gap in r²SCAN+U itself, by our DFT code in the ground state: 3.16 eV, from the top of the valence bands at a point near k = (0, 0.2, 0.28) in the majority spin to the bottom of the conduction bands at a point near k = (0, 0, 0.17) in the other.", "Moments within atomic spheres in PBEsol-1/2: Ni 1.54 μB (r²SCAN+U has 1.70)."], "on_the_method": {"caveats": ["With the correction, the projection is 86% Ni d and 12% O p at the valence top, and 76% Ni d, 11% Nb d and 10% O p at the conduction bottom. Both edges have much Ni d in them. The correction lowers all of a shell's orbitals alike, so the method is unreliable for such a gap."]}}, "run_times": {"this_calculation": ["VASP, PBEsol-1/2 ground state and band-edge search, with the coarser runs that choose the correction (36 atoms, 24 k-points, spin-polarised): 2.1 h on 16 vCPUs (AMD EPYC)."]}}